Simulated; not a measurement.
{"material": "amorphous Sn₇₁Hf₂₉ oxide", "nominal_atomic_percent": {"Hf": 9.67, "O": 66.67, "Sn": 23.67}, "how_its_cells_were_made": "The learned potential PET-MAD-S 1.6 cooled 6 melts of about 102 atoms (starting temperature 3800 to 4500 K) at 86 to 250 K/ps, with its pressure corrected to DFT's, to 45% of their starting temperature, and then to 300 K in a few ps. VASP, in r²SCAN+rVV10 without spin, then relaxed each glass's atoms and volume at 0 K. Springs kept the hot anions from pairing. So fast a quench leaves more disorder than a real glass has, and the composition may really crystallise or unmix.", "cell": "Number 1 of 6. One cell's values scatter about the glass's.", "atoms_in_the_cell": {"Hf": 10, "O": 68, "Sn": 24}, "structure": {"method": "A learned potential's quench, last relaxed in r²SCAN+rVV10 by our DFT code.", "cubic_cell_side_angstrom": 10.835, "positions_angstrom": {"Hf": [[4.88, 3.66, 4.79], [4.38, 2.39, 7.63], [1.52, 3.16, 5.08], [6.43, 10.61, 8.62], [6.14, 7.76, 0.69], [5.04, 10.69, 0.89], [1.3, 5.8, 3.02], [4.74, 7.31, 8.14], [3.13, 2.2, 10.7], [5.33, 10.66, 4.98]], "O": [[1.72, 1.46, 4.15], [1.62, 3.72, 9.57], [3.78, 6.98, 6.54], [6.07, 5.54, 4.86], [5.66, 3.83, 2.83], [5.16, 7.05, 2.82], [3.08, 4.51, 3.75], [6.56, 6.66, 7.28], [5.11, 9.24, 7.87], [2.88, 0.34, 0.74], [9.71, 5.89, 8.49], [7.3, 8.42, 2.17], [8.7, 2.89, 2.23], [9.82, 2.21, 4.73], [9.11, 2.49, 7.39], [6.99, 3.2, 10.71], [7.3, 3.2, 5.07], [7.0, 0.57, 1.51], [7.74, 9.1, 8.14], [4.49, 3.27, 9.45], [6.43, 6.85, 9.67], [9.56, 10.25, 1.04], [4.72, 0.41, 9.69], [3.7, 9.39, 4.88], [8.91, 7.42, 6.46], [6.93, 0.02, 6.5], [4.9, 10.24, 2.92], [1.2, 7.18, 7.19], [0.7, 4.9, 1.1], [3.14, 8.51, 9.23], [0.68, 4.32, 6.69], [3.31, 4.0, 0.83], [6.42, 9.53, 10.55], [10.44, 10.64, 3.2], [10.79, 7.16, 2.06], [7.47, 0.37, 4.15], [3.98, 5.87, 9.45], [0.83, 9.32, 5.16], [5.74, 5.63, 0.81], [8.75, 7.82, 10.53], [9.96, 2.67, 9.78], [4.84, 1.89, 1.07], [3.26, 3.16, 6.04], [6.52, 8.65, 5.04], [9.51, 10.75, 6.15], [2.64, 1.5, 8.76], [8.33, 5.74, 3.19], [0.98, 6.85, 10.12], [0.19, 6.65, 4.61], [8.93, 8.72, 4.05], [0.63, 10.0, 10.24], [0.26, 4.19, 3.68], [1.68, 9.27, 2.39], [2.45, 7.31, 3.94], [1.89, 9.71, 7.32], [7.33, 4.45, 8.53], [5.1, 1.74, 4.59], [0.93, 1.74, 6.61], [10.11, 8.74, 8.45], [5.39, 3.92, 6.77], [9.02, 4.87, 0.34], [6.39, 1.83, 8.13], [4.33, 0.54, 6.82], [8.23, 0.52, 9.44], [0.85, 1.95, 1.0], [4.37, 8.67, 0.97], [9.0, 4.9, 5.85], [2.78, 6.39, 1.54]], "Sn": [[2.32, 5.39, 10.55], [10.11, 6.46, 0.3], [8.18, 7.17, 8.51], [7.11, 4.9, 6.49], [8.3, 10.22, 2.63], [9.02, 4.02, 3.99], [10.47, 6.11, 6.56], [0.93, 10.78, 1.3], [5.79, 4.75, 9.87], [8.21, 9.21, 6.04], [6.67, 2.52, 1.71], [3.62, 8.62, 2.89], [4.32, 5.21, 2.17], [0.36, 2.92, 8.13], [6.98, 7.07, 3.84], [1.17, 8.43, 8.83], [8.03, 2.57, 9.07], [3.39, 10.41, 8.38], [9.38, 9.8, 9.95], [0.3, 0.45, 5.08], [10.24, 3.34, 0.85], [8.22, 1.52, 5.77], [2.4, 8.2, 5.85], [0.03, 8.5, 3.55]]}}, "density": {"method": "The volume that VASP's r²SCAN+rVV10 gave after the learned potential's quench.", "known_error": "It was 4% from the measured density (root mean square) in 45 oxide glasses and dense films.", "g_per_cm3": 7.47}, "thermal_conductivity": {"method": "Calculated by the harmonic theory of Allen and Feldman, in r²SCAN+rVV10 without spin, by our plane-wave PAW DFT code. That relaxed the cell's atoms again at its volume, to 0.003 eV/Å, and found its force constants by perturbation theory, at 500 eV and Γ. They were interpolated to 4×4×4 wavevectors, with the long-ranged forces of the Born charges. A mode's diffusivity sums its couplings to the others by the heat flux, and we gave that sum's delta function a Gaussian's standard deviation of 1.1 meV, which is four spacings of the lower half of the modes. The modes have Bose–Einstein statistics, and the structure is frozen at every temperature. Anharmonicity, the long free paths of sound waves, any electrons' heat and a film's interfaces are left out.", "known_error": "It usually reads low, and it failed its check on films. For about 55 bulk oxide glasses at room temperature, it gave a median 0.8 of the measured value, and 0.65 to 1.1 for eight in ten. About a quarter of those were measured as diffusivities, which we multiplied by our own heat capacities. For 19 oxide and nitride films the median was 0.8 too, but that range was 0.5 to 1.6, and it predicted the changes between one laboratory's films no better than assuming none. In–Zn and In–Ga–Zn oxides read 0.45 to 0.75, and no oxide of Hf or Zr could be checked. Other temperatures are nearly unchecked, and the cold values can be much lower still, as Si₃N₄'s was at 100 K.", "at_300_k_w_per_m_k": 0.81, "along_x_y_and_z_at_300_k_w_per_m_k": [0.805, 0.851, 0.773], "by_temperature_w_per_m_k": {"100 K": 0.404, "150 K": 0.557, "200 K": 0.67, "250 K": 0.752, "300 K": 0.81, "400 K": 0.883, "500 K": 0.923, "600 K": 0.947}}, "dielectric_response": {"method": "Perturbation theory in r²SCAN+rVV10 by our DFT code, on a shifted 2×2×2 mesh, with the ions' part from the harmonic modes at Γ. One soft mode can dominate that part in a cell.", "known_error": "These weren't themselves checked against measurements. In 356 oxide cells both constants were a median 2% above those of a method in VASP, whose static constant erred by about 25% against measured oxides. That one was 1.6 to 1.8 times too high for five of nine films with much La or Zr, and only 0.4 to 0.6 of the four highest measured constants, those of Nb₂O₅, SrTa₂O₆, LaLuO₃ and a bismuth borate.", "electronic_dielectric_constant": 4.36, "static_dielectric_constant": 15.5, "mean_born_charges_e": {"Hf": 4.9, "O": -2.2, "Sn": 4.19}}, "notes_on_the_results": {"remarks": ["1 of the 6 melts showed Bragg peaks at first, and ended amorphous only when cooled again, faster."]}, "run_times": ["r²SCAN+rVV10 relaxation, perturbation theory with a field and Allen–Feldman sums in our DFT code (102 atoms): 752 s on 16 vCPUs (AMD EPYC)."]}